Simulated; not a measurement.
{"formula": "YHfNi2P2", "space_group": "P6_3/mmc", "property": "optical response and colour of a metal", "method": {"name": "r²SCAN", "program": "dft", "known_error": "In our tests on 21 metals, its reflectance near 633 nm missed the measured one by 4 percentage points in the median, but by 19 to 28 in copper, TiN and AuAl₂, and in an earlier test by 38 in VN."}, "notes": ["The spectrum is that of independent particles, without local fields or spin–orbit coupling. The free electrons' damping isn't calculated, but taken as 0.1 eV. The transitions between bands are smeared by 0.1 eV, and their lifetimes, which would smooth peaks and dips, are left out.", "A reflectance is a flat surface's at normal incidence, and the colour is that of its mirror reflection in daylight. They and ε are means over polarisations. The film is free-standing and has that mean ε, and the sunlight is AM1.5G. The sphere is far smaller than the wavelength, and a value for a range is a mean over photon energy. The dip is the lowest clear local minimum from 390 to 750 nm, and its place is only rough.", "The lowest plasmon is taken as the first energy at which ε₁ rises through zero with an ε₂ under 2, or under 5 if that zero is sharp. The strongest peak of energy loss can lie far higher. Over 8 eV ε₁ often grazes zero, so the plasmon can be many eV wide, and another zero could have counted. Its energy hasn't been tested against measurement."], "structure": {"cell": {"a": 3.777, "c": 15.14}, "sites": [["Y", "2b", 0, 0, 0.25], ["Hf", "2a", 0, 0, 0], ["Ni", "4f", "1/3", "2/3", 0.1131], ["P", "4f", "1/3", "2/3", 0.6187]], "relaxed_in": "r²SCAN", "starting_structure": "a calculated one, made by putting other elements into a structure from the Materials Project or the Crystallography Open Database and relaxing it with the learned potential PET-OMat"}, "values": {"unscreened_plasma_energy_of_free_electrons_eV": 3.86, "least_unscreened_plasma_energy_over_polarisations_eV": 3.2, "polarisation_of_plasmon_and_onset": "across c", "lowest_plasmon_eV": 18.32, "interband_onset_eV": null, "reflectance_percent": {"450 nm": 35, "550 nm": 32, "633 nm": 48, "650 nm": 49}, "permittivity_at_633_nm": {"ε1": 0.49, "ε2": 12}, "dip_in_reflectance": {"wavelength_nm": 520, "reflectance_percent": 31}, "interband_ε2": {"0.5 eV": 24, "0.75 eV": 18, "1 eV": 14, "1.25 eV": 14, "1.5 eV": 18, "2 eV": 11, "3 eV": 9.6, "5 eV": 11}, "colour_CIELAB": {"L*": 67, "a*": 13, "b*": 1, "C*": 13}, "sunlight_absorbed_by_an_opaque_piece_percent": 54, "daylight_through_a_10_nm_film_percent": 44, "width_of_hyperbolic_range_eV": 0.0, "absorption_of_a_small_sphere_in_water_um2_per_um3": {"400 to 700 nm": 16, "700 to 1350 nm": 7.4}, "mean_interband_ε2_from_800_to_2500_nm": 17}, "ground_state": {"method": "r²SCAN", "program": "dft", "energy_above_hull_meV_per_atom": 5, "magnetic_order": "none"}, "notes_on_the_results": {"notes": ["The free electrons' plasma energy is 3.86 eV (4.1 across c and 3.2 along c). The plasmon is given for light polarised across c, where the crystal conducts best. That polarisation's ε₁ first rises through zero at 1.08 eV, but with an ε₂ of 17 that is too damped to count as a plasmon. The lowest zero that is sharp, or has little loss, is the plasmon at 18.32 eV.", "Up to 8 eV, the mean ε₂ of the transitions between bands has local peaks of 18 at 1.6 eV and 11 at 4.9 eV. For light polarised across c, the ε₂ of the transitions between bands is already over 1 at 0.3 eV, the lowest energy that is looked at, so no onset is given. A clear window, in which it stays under 1 just above the plasmon, is looked for only where the plasmon lies under 5 eV.", "At 633 nm, by axis, ε is −3.4 + 11i across c and 8.3 + 15i along c. Depending on the polarisation, it reflects 51% across c and 43% along c, a contrast of 8 points.", "Between 0.5 and 5 eV, a small sphere of it in water absorbs with its most prominent peak at 2.12 eV, where its cross-section for each volume is 22 μm² per μm³ and ε is −0.41 + 6.9i for the polarisation that absorbs most. By 5 eV that cross-section has risen further, to 38. The sphere's plasmon needs ε₁ near −3.5 and a small ε₂.", "From 5.87 eV to 7.48 eV, ε₁ is negative for one polarisation and positive for another, and that is the widest of several such stretches. But to count as hyperbolic it has to be larger in size than ε₂ in both, and no such range is 0.05 eV wide. Within that stretch it comes nearest at 6.64 eV, where ε is −0.87 + 7.5i across c and 1.9 + 9.6i along c."]}, "run_times": {"this_property": ["r²SCAN single point with independent-particle optics (12 atoms, 432 k-points, 182 bands, k·p interpolation between the k-points): 1.8 min on 4 vCPUs (AMD EPYC)."]}}